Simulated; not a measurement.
{"formula": "Y3AlC", "space_group": "Pm-3m", "property": "surface energy and work function", "of": {"face": "(1 0 0)", "terminations": ["Y2C, with YAl at 2.44 Å beneath it as cut", "YAl, with Y2C at 2.44 Å beneath it as cut"]}, "method": {"name": "r²SCAN on a slab", "program": "dft", "known_error": "In our r²SCAN tests, work functions were 0.2 eV too low on average and up to 0.7 (37 faces of 16 crystals), and five elements' mean surface energies within 21% of measurement; compounds' are untested."}, "notes": ["The surface stress is rough: in our test on one face of a metal, it went from 0.8 to 1.9 N/m with the mesh and the thickness.", "The cut breaks 16.8 Y–Al (3.46 Å), 16.8 Y–Y (3.46 Å) and 4.2 Y–C (2.44 Å) bonds per nm², for the two new faces together.", "The slab's two sides differ, so its energy and stress are their means, and any pair of numbers is in the order of the terminations.", "The slab is bare and stoichiometric. A learned potential (PET-OMat) chose its cut and starting positions, from which r²SCAN relaxed it, with its middle held. A reconstruction may have been missed, and no other thickness was tried."], "caution": "The crystal's structure or ground state is in some doubt; see the notes after the results.", "values": {"mean_surface_energy_J_per_m2": 1.22, "work_function_eV": [3.25, 2.97], "mean_tensile_surface_stress_averaged_over_directions_N_per_m": 0.9, "outer_atoms_move_out_from_slab_middle_A": [{"Y": 0.0, "C": -0.09}, {"Y": -0.1, "Al": -0.44}]}, "structure": {"cell": {"a": 4.887}, "sites": [["Y", "3c", 0, 0.5, 0.5], ["Al", "1a", 0, 0, 0], ["C", "1b", 0.5, 0.5, 0.5]], "relaxed_in": "r²SCAN", "starting_structure": "a calculated one from the Materials Project", "slab": {"atoms": 15, "thickness_A": 14.7, "surface_cell": {"a": 4.89, "b": 4.89, "gamma": 90.0}}}, "ground_state": {"method": "r²SCAN", "program": "dft", "energy_above_hull_meV_per_atom": 0, "magnetic_order": "none"}, "notes_on_the_results": {"notes": ["The remaining notes are on the crystal's structure and ground state.", "The ground state's bands, in r²SCAN, touch or overlap only slightly, and that functional can close a real gap."]}, "run_times": {"this_property": ["The learned potential PET-OMat, first guess at the structure, which DFT may not use (5 atoms): 11 s on 4 vCPUs (AMD EPYC).", "The learned potential PET-OMat, screening and relaxations of candidate slabs, 3 runs (at most 112 atoms): from 40 s (1 face) to 2.5 min (7 faces) on 16 vCPUs (AMD EPYC), summing to 4.2 min.", "r²SCAN relaxation in a fixed cell, 4 runs (cell with vacuum): from 11 s (15 atoms, 64 k-points, 4 steps) to 2.0 min (60 atoms, 16 k-points, 6 steps) on 16 vCPUs (AMD EPYC), summing to 4.3 min.", "r²SCAN single point, 4 runs: from 19 s (5 atoms, 2,016 k-points) to 35 s (5 atoms, 1,824 k-points) on 4 vCPUs (AMD EPYC), summing to 2.0 min.", "r²SCAN single point, 4 runs: from 10 s (10 atoms, 900 k-points) to 1.7 min (60 atoms, 30 k-points, cell with vacuum) on 16 vCPUs (AMD EPYC), summing to 3.6 min.", "Together these used 3.4 vCPU-hours.", "These runs were for 4 cuts of its faces together."]}}